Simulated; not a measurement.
{"formula": "AgNiF4", "space_group": "P2_1/c", "property": "magnetic ground state among collinear orders", "method": {"name": "r²SCAN+U (U = 2.4 eV on Ni)", "program": "dft", "known_error": "On oxides and halides with a U in our tests, it told rightly whether a magnet has a net moment or is an antiferromagnet in 158 of 184, missed measured ordered moments by 0.3 μB on average, and gave an order to 10 of 11 that really have none. Its competing phases and elements may have used any of our builds. Put on one zero, their energies agreed within 0.13 meV per atom in nine of ten, but about one magnetic run in fifty ended in another state."}, "notes": ["The moments are spins alone, and a site's is that within a sphere whose radius is about 0.4 of its atom's shortest bond.", "A label such as F1 counts that element's sites, in the structure's order."], "caution": "Some of these results are doubtful; see the notes after them.", "structure": {"cell": {"a": 5.663, "b": 4.879, "c": 5.674, "beta": 106.18}, "sites": [["Ag", "2a", 0, 0, 0], ["Ni", "2d", 0.5, 0, 0.5], ["F", "4e", 0.1726, 0.1676, 0.4042], ["F", "4e", 0.3687, 0.7093, 0.6847]], "relaxed_in": "r²SCAN+U (U = 2.4 eV on Ni)", "starting_structure": "a calculated one, made by putting other elements into a structure from the Materials Project or the Crystallography Open Database and relaxing it with the learned potential PET-OMat"}, "values": {"magnetic_order": "antiferromagnetic", "kind_of_order_is_decided_in_this_method": true, "net_moment_μB_per_formula_unit": 0.0, "site_moments_μB": {"Ag": [0.53, -0.53], "Ni": [1.71, -1.71], "F1": [0.06, -0.06], "F2": [0.05, -0.05]}, "list_of_orders": [{"order": "the ground state's order (spins opposed in none of the Ag–Ni pairs at 3.42 Å, all at 3.72 Å and all of the Ni–Ni pairs at 3.76 Å)", "energy_meV_per_magnetic_atom": -40}, {"order": "spins opposed in half of the Ag–Ni pairs at 3.42 Å, all at 3.72 Å and half of the Ni–Ni pairs at 3.76 Å", "energy_meV_per_magnetic_atom": -35}, {"order": "spins opposed in half of the Ag–Ni pairs at 3.42 Å, half at 3.72 Å and half of the Ni–Ni pairs at 3.76 Å", "energy_meV_per_magnetic_atom": -30}, {"order": "Ag opposed to Ni (spins opposed in all of the Ag–Ni pairs at 3.42 Å, all at 3.72 Å and none of the Ni–Ni pairs at 3.76 Å)", "energy_meV_per_magnetic_atom": -29}, {"order": "parallel spins", "energy_meV_per_magnetic_atom": 0}]}, "ground_state": {"method": "r²SCAN+U", "program": "dft", "energy_above_hull_meV_per_atom": 23}, "notes_on_the_results": {"notes": ["By their coarse meshes of k-points, the list's energies can be several meV off.", "Spins are parallel out to 3.40 Å, and opposed in all of the Ag–Ni pairs at 3.74 Å and in all of the Ag–Ag pairs at 3.74 Å. The spins form alternating (010) layers, 2.4 Å apart.", "This is the lowest state found from 18 collinear starts. The list's distances and energies, per Ag or Ni atom, are from rougher runs with fewer k-points, on the structure relaxed from parallel spins. With the two compared states relaxed and with the full k-points, this state lies 44 meV per Ag or Ni atom below parallel spins. The list leaves out further states, from −25 up.", "The crystal has moments on Ag, which has no U, and in our tests on such compounds the gap in r²SCAN+U was typically a third of HSE06's."]}}